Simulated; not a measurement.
{"formula": "CdS", "space_group": "P6_3mc", "property": "Seebeck coefficient against doping and temperature", "of": {"carriers": "electrons"}, "method": {"name": "Boltzmann equation at a constant relaxation time, on HSE06's bands with spin–orbit coupling, as our own script fitted them to its levels and r²SCAN's", "program": "The DFT code and BoltzTraP2 26.3.1", "known_error": "In our only tests with gaps over 1 eV in r²SCAN, on three oxides and TiCoSb, whose gaps reach 2.2 eV, it fell short of all 14 measured coefficients, typically by a third. Our checks add no k-points between the lines that a note describes, so a value can occasionally be off by several times what they show, above all where many bands cross near an edge, as in a supercell."}, "notes": ["Each mass is that of one parabolic band with as many electrons and the same conductivity or Seebeck coefficient.", "The values without an axis are for grains of all orientations side by side.", "While one sign of carrier conducts, the coefficient depends on how the relaxation time changes with energy, and not on its length. The second set of values has scattering in proportion to the density of states, which in doped crystals missed measurements by more, nearly always falling short, and sometimes had the wrong sign.", "The highest power factor is sought among the dopings of 10¹⁷ to 10²¹ per cm³ that give the coefficient the carriers' own sign, and leave the Fermi level within 0.5 eV of the gap.", "Doping only moves the Fermi level in the static crystal's bands, which is crude at 10²¹ per cm³. Phonon drag and polarons are left out, and whether the crystal can be so doped or so heated isn't calculated.", "The remaining notes are on the crystal's structure and ground state.", "A crystal with this formula and space group has been made, but this one began from another, predicted structure, and needn't have the same arrangement of atoms.", "The gap in r²SCAN+rVV10 is typically 20 to 30% too narrow, by our tests."], "caution": "Some of these results are doubtful; see the notes after them.", "values": {"net_doping_per_cm3": [1e+18, 1e+19, 1e+20, 1e+21], "seebeck_coefficient_microvolt_per_K": {"300 K": [-270, -104, -27, null], "600 K": [-361, -176, -54, null], "900 K": [-416, -226, -81, null]}, "seebeck_coefficient_with_scattering_by_density_of_states_microvolt_per_K": {"300 K": [-225, -69, -10, null], "600 K": [-309, -129, -22, null], "900 K": [-360, -172, -38, null]}, "seebeck_coefficient_by_axis_microvolt_per_K": {"a": {"300 K": [-270, -105, -27, null], "600 K": [-361, -176, -55, null], "900 K": [-416, -226, -81, null]}, "c": {"300 K": [-270, -103, -26, null], "600 K": [-360, -176, -54, null], "900 K": [-416, -226, -81, null]}}, "conductivity_over_relaxation_time_1e18_per_ohm_m_s": {"300 K": [0.16, 1.5, 12, null], "600 K": [0.15, 1.4, 12, null], "900 K": [0.14, 1.3, 11, null]}, "conductivity_over_relaxation_time_by_axis_1e18_per_ohm_m_s": {"a": {"300 K": [0.15, 1.5, 12, null], "600 K": [0.14, 1.4, 11, null], "900 K": [0.14, 1.3, 11, null]}, "c": {"300 K": [0.16, 1.5, 12, null], "600 K": [0.15, 1.5, 12, null], "900 K": [0.14, 1.4, 12, null]}}, "fermi_level_above_the_conduction_band_bottom_eV": {"300 K": [-0.01, 0.09, 0.38, null], "600 K": [-0.08, 0.06, 0.38, null], "900 K": [-0.18, 0.02, 0.36, null]}, "conductivity_mass_in_electron_masses": {"300 K": [0.18, 0.19, 0.24, null], "600 K": [0.19, 0.2, 0.24, null], "900 K": [0.2, 0.21, 0.25, null]}, "seebeck_mass_in_electron_masses": {"300 K": [0.17, 0.18, 0.19, null], "600 K": [0.18, 0.18, 0.2, null], "900 K": [0.18, 0.19, 0.2, null]}, "highest_power_factor_over_relaxation_time_1e10_W_per_m_K2_s": {"300 K": 1.7, "600 K": 4.6, "900 K": 8.3}, "doping_at_that_power_factor_per_cm3": {"300 K": 6e+18, "600 K": 2e+19, "900 K": 4e+19}, "seebeck_coefficient_at_that_power_factor_microvolt_per_K": {"300 K": -137, "600 K": -134, "900 K": -136}, "gap_of_these_bands_eV": 2.17}, "structure": {"cell": {"a": 4.141, "c": 13.489}, "sites": [["Cd", "2a", 0, 0, 0], ["Cd", "2b", "1/3", "2/3", 0.2502], ["S", "2a", 0, 0, 0.188], ["S", "2b", "1/3", "2/3", 0.4382]], "relaxed_in": "r²SCAN+rVV10", "starting_structure": "a calculated one from the Alexandria database"}, "ground_state": {"method": "r²SCAN+rVV10", "program": "dft", "energy_above_hull_meV_per_atom": 0, "magnetic_order": "none"}, "notes_on_the_results": {"notes": ["The bands are r²SCAN's, corrected by a fit to HSE06's own levels at 38 k-points. Near the edges the fit misses a point that is left out of it by about 4 meV, on average.", "The bands have a gap of 2.17 eV, against a gap of 1.61 eV in r²SCAN with spin–orbit coupling.", "The sums count the calculated bands' states within 1.2 eV of the band edges, with BoltzTraP2's limit on the Fermi function's argument (fd._FD_XMAX) set to 60. For the second set, our script finds the mean squared velocity at each energy in bins of 0.005 meV, on up to eight randomly shifted k-meshes.", "BoltzTraP2 interpolated the bands from 115 k-points that symmetry leaves distinct, and misses further points near the edges by about 2 meV. The crystal's lattice planes lie up to 13.5 Å apart, so each k-point near a band edge was put on a line of 12 across the zone, at right angles to those planes. As a check, the sums were repeated with lines of half as many, and with a Fourier series that is smoother from one line to the next, each time with other random shifts. That changes the given tables of Seebeck coefficients and conductivities by 3% or less, with a coefficient's size taken as at least 86 μV/K and at most 500.", "A null Seebeck coefficient at one doping is where the Fermi level would lie over 0.5 eV beyond the gap, which wasn't calculated."]}, "run_times": {"this_property": ["r²SCAN single point, 2 runs (8 atoms): 5 s (72 k-points) and 13 s (243 k-points) on 4 vCPUs (AMD EPYC).", "r²SCAN single point with band energies, 2 runs (8 atoms, 72 k-points): 8 s (bands at 46 k-points) and 9 s (bands at 3 k-points) on 4 vCPUs (AMD EPYC).", "r²SCAN+SOC single point with band energies, 3 runs (8 atoms, 72 k-points): from 22 s (bands at 24 k-points) to 41 s (bands at 71 k-points) on 16 vCPUs (Intel Xeon), summing to 96 s.", "r²SCAN+SOC single point with band energies, 2 runs (8 atoms, 72 k-points): 24 s (bands at 8 k-points) and 26 s (bands at 13 k-points) on 4 vCPUs (AMD EPYC).", "Gaussian-process model of a hybrid's correction to the bands, 3 runs: 1 to 2 s each on 4 vCPUs (AMD EPYC), summing to 4 s.", "HSE06+SOC single point with band energies, 2 runs (8 atoms, 32 k-points, light settings): 2.6 min (bands at 12 k-points) and 3.0 min (bands at 18 k-points) on 16 vCPUs (AMD EPYC).", "BoltzTraP2, band interpolation and Boltzmann transport, 3 runs (8 atoms, 24 bands): from 38 s (88 irreducible k-points) to 39 s (115 irreducible k-points) on 4 vCPUs (Intel Xeon), summing to 1.9 min.", "Together these used 2.2 vCPU-hours."]}}